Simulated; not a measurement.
{"formula": "Li2S", "space_group": "Pnma", "property": "refractive index and optical absorption", "method": {"name": "r²SCAN by independent particles, moved to HSE06's gap, without excitons, local fields, phonons or spin–orbit coupling", "program": "dft", "known_error": "In our tests on 54 crystals with direct gaps over 1.2 eV, it missed the refractive index measured below the gap by 3% on average, while Abbe numbers were about a quarter too high, and absorption near the edge was often only half the measured."}, "notes": ["Coordinates of k are in the reciprocal axes of the conventional cell.", "The remaining notes are on the crystal's structure and ground state.", "A real form can lie above another if it is made at high pressure or temperature. DFT can also misrank two forms, as r²SCAN puts rutile above anatase, and hcp Co above bcc.", "The gap in r²SCAN is typically 20 to 30% too narrow, by our tests."], "structure": {"cell": {"a": 6.292, "b": 3.802, "c": 7.223}, "sites": [["Li", "4c", 0.0205, 0.25, 0.1647], ["Li", "4c", 0.1409, 0.25, 0.5724], ["S", "4c", 0.255, 0.25, 0.8907]], "relaxed_in": "r²SCAN", "starting_structure": "a calculated one from the Materials Project"}, "values": {"refractive_index_at_long_wavelengths": 2.04, "electronic_permittivity": 4.17, "refractive_index_at_589_nm": 2.1, "refractive_index_at_589_nm_by_polarisation": {"along a": 2.11, "along b": 2.1, "along c": 2.1}, "birefringence_at_long_wavelengths": 0.011, "birefringence_at_589_nm": 0.014, "abbe_number": 24, "onset_of_direct_absorption_at_1_per_μm_eV": 5.38, "onset_above_band_gap_eV": 0.44, "onset_of_direct_absorption_at_10_per_μm_eV": 5.74, "direct_absorption_at_589_nm_per_μm": 0, "efficiency_of_an_ideal_solar_cell_0.5_μm_thick_by_direct_absorption_percent": 0.0}, "ground_state": {"method": "r²SCAN", "program": "dft", "energy_above_hull_meV_per_atom": 60, "magnetic_order": "none"}, "notes_on_the_results": {"notes": ["Every transition is moved up by 0.41 eV, which makes the least direct gap 5.18 eV, as in HSE06. The band gap in HSE06 is 4.94 eV, and without phonons nothing is absorbed between the two.", "The transition across r²SCAN's least direct gap, at a point near k = (0, 0.28, 0), is forbidden or nearly so: its Kane energy 2|p|²/m is under 0.01 eV. The first transition at that point whose mean Kane energy is 1 eV or more lies 0.89 eV higher.", "Some polarisation reaches 1 per μm at 5.32 eV, and at 5.50 eV all of them do, a spread of 0.18 eV. By axis, it is first reached at 5.32 eV along a, 5.42 eV along b and 5.50 eV along c.", "Up to 12 eV, the mean ε₂, smoothed by 0.1 eV, has a peak of 9.8 at 6.7 eV.", "The onsets share the error of HSE06's gap. In our tests on crystals other than halides to which it gave 4 to 6 eV, HSE06 missed 14 measured band gaps by 0.4 eV on average, nearly always too narrow, and 28 edges of absorption by as much, either way.", "The remaining notes are on the crystal's structure and ground state.", "The crystal lies 60 meV per atom above another structure of this formula, a measured one (COD 1539542) in space group Fm-3m."]}, "run_times": {"this_property": ["HSE06 single point with band energies (12 atoms, 45 k-points, bands at 11 k-points): 11 s on 16 vCPUs (AMD EPYC).", "r²SCAN single point with independent-particle optics (12 atoms, 108 k-points, 62 bands, k·p interpolation between the k-points): 29 s on 4 vCPUs (AMD EPYC).", "r²SCAN single point with independent-particle optics (12 atoms, 108 k-points, 1 k-point for the optics, 24 empty bands): 8 s on 4 vCPUs (AMD EPYC).", "Together these used 5.4 vCPU-minutes."]}}